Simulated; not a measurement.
{"formula": "C10H12O3N2", "space_group": "P1", "property": "refractive index and optical absorption", "method": {"name": "r²SCAN+rVV10 by independent particles, moved to HSE06's gap, without excitons, local fields, phonons or spin–orbit coupling", "program": "dft", "known_error": "In our tests on three crystals of molecules or rare-gas atoms the refractive index was 6 to 9% too high, partly because their relaxed cells are denser than the measured ones."}, "notes": ["Local fields, which are strong in a molecule or a molecular ion, would lower the index most along its bonds, and can halve the birefringence, though they hardly changed a carbonate's.", "The onsets rest on HSE06's gap, which is too narrow in such crystals, and leave out excitons, which lower a real edge and so take back much of that error, or reverse it. In our two tests, that gap lay 0.3 and 0.4 eV above the measured edge of absorption.", "Coordinates of k are in the reciprocal axes of the conventional cell.", "The remaining notes are on the crystal's structure and ground state.", "In a crystal of molecules, the gap in r²SCAN+rVV10 was typically 35 to 45% narrower than by G₀W₀ in our tests."], "values": {"refractive_index_at_long_wavelengths": 1.6, "electronic_permittivity": 2.55, "refractive_index_at_589_nm": 1.61, "refractive_index_at_589_nm_by_polarisation": {"at 22° from c": 1.53, "at 45° from a": 1.63, "at 35° from b": 1.68}, "birefringence_at_long_wavelengths": 0.14, "birefringence_at_589_nm": 0.149, "abbe_number": 48, "onset_of_direct_absorption_at_1_per_μm_eV": 6.29, "onset_above_band_gap_eV": 0.16, "onset_of_direct_absorption_at_10_per_μm_eV": 6.59, "direct_absorption_at_589_nm_per_μm": 0, "efficiency_of_an_ideal_solar_cell_0.5_μm_thick_by_direct_absorption_percent": 0.0}, "structure": {"cell": {"a": 4.699, "b": 6.052, "c": 9.84, "alpha": 73.67, "beta": 84.32, "gamma": 79.02}, "sites": [["C", "1a", 0, 0, 0], ["C", "1a", 0.0119, 0.4724, 0.3164], ["C", "1a", 0.0481, 0.8953, 0.8734], ["C", "1a", 0.0871, 0.4636, 0.4645], ["C", "1a", 0.1665, 0.2492, 0.2786], ["C", "1a", 0.3512, 0.5996, 0.6059], ["C", "1a", 0.5182, 0.7836, 0.5884], ["C", "1a", 0.6244, 0.3819, 0.9418], ["C", "1a", 0.6546, 0.9381, 0.5756], ["C", "1a", 0.8775, 0.8253, 0.1266], ["H", "1a", 0.1108, 0.0933, 0.3557], ["H", "1a", 0.1026, 0.2551, 0.1741], ["H", "1a", 0.1206, 0.0215, 0.7801], ["H", "1a", 0.2055, 0.0352, 0.0252], ["H", "1a", 0.1514, 0.626, 0.6707], ["H", "1a", 0.2141, 0.739, 0.8977], ["H", "1a", 0.2899, 0.7016, 0.1912], ["H", "1a", 0.4019, 0.2375, 0.274], ["H", "1a", 0.4766, 0.4286, 0.6544], ["H", "1a", 0.7752, 0.0753, 0.5677], ["H", "1a", 0.777, 0.4813, 0.3205], ["H", "1a", 0.846, 0.8494, 0.8526], ["O", "1a", -0.0063, 0.3348, 0.5703], ["O", "1a", 0.2735, 0.6034, 0.4652], ["O", "1a", 0.6158, 0.8195, 0.141], ["N", "1a", 0.0789, 0.677, 0.2096], ["N", "1a", 0.7988, 0.2128, 0.9688]], "relaxed_in": "r²SCAN+rVV10", "starting_structure": "a measured one from the Crystallography Open Database"}, "ground_state": {"method": "r²SCAN+rVV10", "program": "dft", "energy_above_hull_meV_per_atom": 319, "magnetic_order": "none"}, "notes_on_the_results": {"notes": ["Every transition is moved up by 1.17 eV, which makes the least direct gap 6.17 eV, as in HSE06. The band gap in HSE06 is 6.13 eV, and without phonons nothing is absorbed between the two.", "The transition across r²SCAN+rVV10's least direct gap, at the zone-boundary point k = (0, 0.5, 0), is weak: its Kane energy 2|p|²/m is 0.03 eV, as a mean over polarisations. The first transition at that point whose mean Kane energy is 1 eV or more lies 0.43 eV higher.", "Some polarisation reaches 1 per μm at 6.21 eV, and at 6.60 eV all of them do, a spread of 0.39 eV. The first polarisation lies at 31° from a and the last at 24° from b, 74° apart.", "Up to 13 eV, the mean ε₂, smoothed by 0.1 eV, has peaks of 2.7 at 7.9 eV and 2.3 at 9.1 eV.", "The remaining notes are on the crystal's structure and ground state.", "Its volume ends 7% smaller than in the measured structure from which it began. The calculation leaves out thermal and zero-point expansion."]}, "run_times": {"this_property": ["HSE06 single point with band energies (27 atoms, 24 k-points, bands at 4 k-points): 19 s on 16 vCPUs (AMD EPYC).", "r²SCAN+rVV10 single point with independent-particle optics (27 atoms, 72 k-points, 105 bands, k·p interpolation between the k-points): 25 s on 16 vCPUs (AMD EPYC).", "r²SCAN+rVV10 single point with independent-particle optics (27 atoms, 72 k-points, 1 k-point for the optics, 44 empty bands): 26 s on 16 vCPUs (AMD EPYC).", "Together these used 19 vCPU-minutes."]}}